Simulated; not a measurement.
{"formula": "Zr2Ni2GaBi", "space_group": "I-42d", "property": "Seebeck coefficient against doping and temperature", "of": {"carriers": "electrons"}, "method": {"name": "Boltzmann equation at a constant relaxation time, on r²SCAN's bands with spin–orbit coupling", "program": "The DFT code and BoltzTraP2 26.3.1", "known_error": "In our tests on 18 doped crystals with gaps under 1 eV in r²SCAN, it missed 76 measured coefficients by 24 μV/K in the median, and nine in ten by under 100."}, "notes": ["BoltzTraP2 interpolated the bands from 170 k-points that symmetry leaves distinct, and misses further points near the edges by about 3 meV.", "The undoped values hang on the gap, and the coefficient above all on the assumption that electrons and holes have the same relaxation time. At 300 K they hold only for a perfect crystal, since a real one's defects can outnumber so few carriers. At 300 K the coefficient can be tens of μV/K off, since the sums count no state over 18 kT from the Fermi level.", "Each mass is that of one parabolic band with as many electrons and the same conductivity or Seebeck coefficient. Those are of the electrons alone, and count the undoped crystal's own among them.", "The values without an axis are for grains of all orientations side by side.", "While one sign of carrier conducts, the coefficient depends on how the relaxation time changes with energy, and not on its length. The second set of values has scattering in proportion to the density of states, which in doped crystals missed measurements by more, nearly always falling short, and sometimes had the wrong sign.", "The highest power factor is sought among the dopings of 10¹⁷ to 10²¹ per cm³ that give the coefficient the carriers' own sign, and leave the Fermi level within 0.5 eV of the gap.", "Doping only moves the Fermi level in the static crystal's bands, which is crude at 10²¹ per cm³. Phonon drag and polarons are left out, and whether the crystal can be so doped or so heated isn't calculated.", "The remaining notes are on the crystal's structure and ground state.", "In an intermetallic compound, boride, carbide or silicide of a transition metal, the gap in r²SCAN can be too wide as well as too narrow."], "caution": "Some of these results are doubtful; see the notes after them.", "structure": {"cell": {"a": 6.074, "c": 12.105}, "sites": [["Zr", "8c", 0, 0, 0.2413], ["Ni", "8d", 0.2399, 0.25, 0.125], ["Ga", "4a", 0, 0, 0], ["Bi", "4b", 0, 0, 0.5]], "relaxed_in": "r²SCAN", "starting_structure": "a calculated one from the Open Quantum Materials Database"}, "values": {"net_doping_per_cm3": [1e+18, 1e+19, 1e+20, 1e+21], "seebeck_coefficient_microvolt_per_K": {"300 K": [-560, -364, -185, -50], "600 K": [-486, -456, -265, -99], "900 K": [-219, -331, -311, -137]}, "seebeck_coefficient_with_scattering_by_density_of_states_microvolt_per_K": {"300 K": [-460, -268, -121, -29], "600 K": [-514, -388, -205, -63], "900 K": [-336, -362, -256, -94]}, "seebeck_coefficient_by_axis_microvolt_per_K": {"a": {"300 K": [-547, -352, -178, -53], "600 K": [-488, -452, -263, -101], "900 K": [-221, -333, -312, -139]}, "c": {"300 K": [-600, -402, -203, -43], "600 K": [-481, -463, -268, -93], "900 K": [-214, -327, -309, -132]}}, "conductivity_over_relaxation_time_1e18_per_ohm_m_s": {"300 K": [0.039, 0.39, 3.9, 34], "600 K": [0.054, 0.38, 3.7, 34], "900 K": [0.49, 0.64, 3.5, 32]}, "conductivity_over_relaxation_time_by_axis_1e18_per_ohm_m_s": {"a": {"300 K": [0.044, 0.44, 4.2, 36], "600 K": [0.057, 0.4, 3.9, 36], "900 K": [0.51, 0.68, 3.8, 35]}, "c": {"300 K": [0.028, 0.28, 3.3, 30], "600 K": [0.046, 0.32, 3.2, 29], "900 K": [0.43, 0.56, 3.1, 28]}}, "undoped_seebeck_coefficient_microvolt_per_K": {"300 K": -328, "600 K": -210, "900 K": -202}, "undoped_seebeck_coefficient_with_scattering_by_density_of_states_microvolt_per_K": {"300 K": -819, "600 K": -432, "900 K": -331}, "undoped_seebeck_coefficient_by_axis_microvolt_per_K": {"a": {"300 K": -400, "600 K": -220, "900 K": -204}, "c": {"300 K": -137, "600 K": -186, "900 K": -196}}, "undoped_conductivity_over_relaxation_time_1e18_per_ohm_m_s": {"300 K": 2.6e-05, "600 K": 0.034, "900 K": 0.47}, "undoped_conductivity_over_relaxation_time_by_axis_1e18_per_ohm_m_s": {"a": {"300 K": 2.9e-05, "600 K": 0.036, "900 K": 0.5}, "c": {"300 K": 2.2e-05, "600 K": 0.031, "900 K": 0.42}}, "undoped_carriers_of_each_sign_per_cm3": {"300 K": 440000000000000.0, "600 K": 6.2e+17, "900 K": 9.6e+18}, "fermi_level_above_the_conduction_band_bottom_eV": {"300 K": [-0.09, -0.03, 0.04, 0.2], "600 K": [-0.24, -0.13, 0.0, 0.19], "900 K": [-0.26, -0.22, -0.07, 0.17]}, "conductivity_mass_in_electron_masses": {"300 K": [0.72, 0.72, 0.73, 0.82], "600 K": [0.76, 0.76, 0.76, 0.84], "900 K": [0.8, 0.8, 0.81, 0.87]}, "seebeck_mass_in_electron_masses": {"300 K": [1.7, 1.7, 1.8, 1.7], "600 K": [1.8, 1.8, 1.8, 1.8], "900 K": [1.8, 1.8, 1.8, 1.8]}, "highest_power_factor_over_relaxation_time_1e10_W_per_m_K2_s": {"300 K": 14, "600 K": 35, "900 K": 61}, "doping_at_that_power_factor_per_cm3": {"300 K": 2e+20, "600 K": 4e+20, "900 K": 9e+20}, "seebeck_coefficient_at_that_power_factor_microvolt_per_K": {"300 K": -137, "600 K": -149, "900 K": -145}, "gap_of_these_bands_eV": 0.62}, "ground_state": {"method": "r²SCAN", "program": "dft", "energy_above_hull_meV_per_atom": 0, "magnetic_order": "none"}, "notes_on_the_results": {"notes": ["The undoped crystal's own electrons and holes change the coefficient by 10 μV/K or more up to 10¹⁸ per cm³ at 600 K and up to 10¹⁹ at 900 K, and the second set's often at heavier doping and lower temperature too. Those values hang on the gap, and on giving electrons and holes the same relaxation time. HSE06 gives these bands a gap of 0.60 eV.", "The bands have a gap of 0.62 eV, against a gap of 0.63 eV without spin–orbit coupling.", "Within 0.3 eV of their bottom, the conduction bands have minima at Γ (one valley) and at the zone-boundary point k = (0, 0, 1) (one valley, shared by 2 bands, 0.04 eV higher). Here k is in the reciprocal axes of the conventional cell. Valleys with a barrier of under 15 meV between them count as one."]}, "run_times": {"this_property": ["r²SCAN+SOC single point with band energies, 3 runs (12 atoms, 75 k-points): from 24 s (bands at 27 k-points) to 97 s (bands at 79 k-points) on 16 vCPUs (Intel Xeon), summing to 3.3 min.", "BoltzTraP2, band interpolation and Boltzmann transport (12 atoms, 24 bands, 170 irreducible k-points): 5 s on 4 vCPUs (AMD EPYC).", "BoltzTraP2, band interpolation and search for valleys (12 atoms, 24 bands, 170 irreducible k-points): 2 s on 4 vCPUs (AMD EPYC).", "Together these used 53 vCPU-minutes."]}}